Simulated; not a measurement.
{"formula": "Ag2Zn2TeO6", "space_group": "C2/m", "property": "Seebeck coefficient against doping and temperature", "of": {"carriers": "electrons"}, "method": {"name": "Boltzmann equation at a constant relaxation time, on r²SCAN's bands with spin–orbit coupling", "program": "The DFT code and BoltzTraP2 26.3.1", "known_error": "In our only tests with gaps over 1 eV in r²SCAN, on three oxides and TiCoSb, whose gaps reach 2.2 eV, it fell short of all 14 measured coefficients, typically by a third."}, "notes": ["BoltzTraP2 interpolated the bands from 244 k-points that symmetry leaves distinct, and misses further points near the edges by about 1 meV.", "Each mass is that of one parabolic band with as many electrons and the same conductivity or Seebeck coefficient. Those are of the electrons alone, and count the undoped crystal's own among them.", "The values without an axis are for grains of all orientations side by side. In so low a symmetry the axes are the conductivity's principal ones, which are found anew at each doping and temperature.", "While one sign of carrier conducts, the coefficient depends on how the relaxation time changes with energy, and not on its length. The second set of values has scattering in proportion to the density of states, which in doped crystals missed measurements by more, nearly always falling short, and sometimes had the wrong sign.", "The highest power factor is sought among the dopings of 10¹⁷ to 10²¹ per cm³ that give the coefficient the carriers' own sign, and leave the Fermi level within 0.5 eV of the gap.", "Doping only moves the Fermi level in the static crystal's bands, which is crude at 10²¹ per cm³. Phonon drag and polarons are left out, and whether the crystal can be so doped or so heated isn't calculated.", "The remaining notes are on the crystal's structure and ground state.", "r²SCAN puts Cu's and Ag's filled d levels too high, so such a compound's gap is typically 0.8 to 1.5 eV too narrow, and can close."], "caution": "Some of these results are doubtful; see the notes after them.", "structure": {"cell": {"a": 5.334, "b": 9.18, "c": 6.292, "beta": 96.48}, "sites": [["Ag", "4g", 0, 0.1637, 0], ["Zn", "4h", 0, 0.3376, 0.5], ["Te", "2c", 0, 0, 0.5], ["O", "4i", 0.3253, 0, 0.661], ["O", "8j", 0.1267, 0.1571, 0.3302]], "relaxed_in": "r²SCAN", "starting_structure": "a calculated one from the Alexandria database"}, "values": {"net_doping_per_cm3": [1e+18, 1e+19, 1e+20, 1e+21], "seebeck_coefficient_microvolt_per_K": {"300 K": [-393, -203, -63, null], "600 K": [-483, -288, -116, null], "900 K": [-528, -340, -157, null]}, "seebeck_coefficient_with_scattering_by_density_of_states_microvolt_per_K": {"300 K": [-344, -161, -40, null], "600 K": [-434, -241, -81, null], "900 K": [-484, -291, -115, null]}, "seebeck_coefficient_by_axis_microvolt_per_K": {"best conducting": {"300 K": [-393, -204, -64, null], "600 K": [-484, -288, -117, null], "900 K": [-532, -341, -159, null]}, "second": {"300 K": [-392, -202, -62, null], "600 K": [-482, -286, -115, null], "900 K": [-525, -338, -156, null]}, "third": {"300 K": [-393, -203, -63, null], "600 K": [-483, -288, -116, null], "900 K": [-526, -340, -157, null]}}, "conductivity_over_relaxation_time_1e18_per_ohm_m_s": {"300 K": [0.061, 0.61, 5.8, null], "600 K": [0.06, 0.59, 5.7, null], "900 K": [0.059, 0.58, 5.6, null]}, "conductivity_over_relaxation_time_by_axis_1e18_per_ohm_m_s": {"best conducting": {"300 K": [0.07, 0.7, 6.8, null], "600 K": [0.069, 0.69, 6.7, null], "900 K": [0.069, 0.67, 6.6, null]}, "second": {"300 K": [0.061, 0.61, 5.8, null], "600 K": [0.059, 0.59, 5.6, null], "900 K": [0.059, 0.57, 5.5, null]}, "third": {"300 K": [0.052, 0.52, 5.0, null], "600 K": [0.051, 0.51, 4.9, null], "900 K": [0.051, 0.49, 4.8, null]}}, "undoped_seebeck_coefficient_microvolt_per_K": {"600 K": -581, "900 K": -408}, "undoped_seebeck_coefficient_with_scattering_by_density_of_states_microvolt_per_K": {"600 K": -929, "900 K": -633}, "undoped_seebeck_coefficient_by_axis_microvolt_per_K": {"best conducting": {"600 K": -693, "900 K": -510}, "second": {"600 K": -519, "900 K": -356}, "third": {"600 K": -518, "900 K": -346}}, "undoped_conductivity_over_relaxation_time_1e18_per_ohm_m_s": {"600 K": 0.00016, "900 K": 0.0097}, "undoped_conductivity_over_relaxation_time_by_axis_1e18_per_ohm_m_s": {"best conducting": {"600 K": 0.00017, "900 K": 0.01}, "second": {"600 K": 0.00016, "900 K": 0.01}, "third": {"600 K": 0.00014, "900 K": 0.0088}}, "undoped_carriers_of_each_sign_per_cm3": {"600 K": 2100000000000000.0, "900 K": 1.4e+17}, "fermi_level_above_the_conduction_band_bottom_eV": {"300 K": [-0.05, 0.02, 0.16, null], "600 K": [-0.16, -0.03, 0.15, null], "900 K": [-0.29, -0.11, 0.13, null]}, "conductivity_mass_in_electron_masses": {"300 K": [0.46, 0.46, 0.48, null], "600 K": [0.47, 0.47, 0.49, null], "900 K": [0.49, 0.49, 0.5, null]}, "seebeck_mass_in_electron_masses": {"300 K": [0.46, 0.46, 0.46, null], "600 K": [0.46, 0.46, 0.47, null], "900 K": [0.46, 0.47, 0.47, null]}, "highest_power_factor_over_relaxation_time_1e10_W_per_m_K2_s": {"300 K": 2.8, "600 K": 7.8, "900 K": 14}, "doping_at_that_power_factor_per_cm3": {"300 K": 3e+19, "600 K": 8e+19, "900 K": 1e+20}, "seebeck_coefficient_at_that_power_factor_microvolt_per_K": {"300 K": -132, "600 K": -133, "900 K": -134}, "gap_of_these_bands_eV": 1.1}, "ground_state": {"method": "r²SCAN", "program": "dft", "energy_above_hull_meV_per_atom": 30, "magnetic_order": "none"}, "notes_on_the_results": {"notes": ["The bands have a gap of 1.10 eV, against a gap of 1.11 eV without spin–orbit coupling.", "Within 0.3 eV of their bottom, the conduction bands have minima at Γ (one valley).", "The undoped values hang on the gap, and the coefficient above all on the assumption that electrons and holes have the same relaxation time. At 600 K they hold only for a perfect crystal, since a real one's defects can outnumber so few carriers. At 600 K the coefficient can be tens of μV/K off, since the sums count no state over 18 kT from the Fermi level. At 300 K the gap is too wide for the sums to give them.", "A null Seebeck coefficient at one doping is where the Fermi level would lie over 0.5 eV beyond the gap, which wasn't calculated."]}, "run_times": {"this_property": ["r²SCAN+SOC single point with band energies, 3 runs (11 atoms, 60 k-points): from 13 s (bands at 48 k-points) to 24 s (bands at 159 k-points) on 16 vCPUs (AMD EPYC), summing to 54 s.", "BoltzTraP2, band interpolation and Boltzmann transport (11 atoms, 5 bands, 244 irreducible k-points): 5 s on 4 vCPUs (AMD EPYC).", "BoltzTraP2, band interpolation and search for valleys (11 atoms, 5 bands, 244 irreducible k-points): 3 s on 4 vCPUs (AMD EPYC).", "Together these used 15 vCPU-minutes."]}}